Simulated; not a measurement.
{"formula": "GaAlSn", "space_group": "P2_1/m", "property": "electric field gradients and quadrupole couplings", "method": {"name": "r²SCAN", "program": "dft", "known_error": "In our tests on 74 crystals, 83 quadrupole couplings of various elements lay typically 10% from the measured ones, and within 25% four times in five, though small ones can be far off."}, "notes": ["The gradients are for atoms at rest. Vzz is the tensor's principal value of largest size. A coupling is the size of eQVzz/h, for the isotope's tabulated quadrupole moment Q (Stone, IAEA, INDC(NDS)-0833, 2021).", "Spin–orbit coupling is left out, which can move the gradients at and beside Sn. In our tests it moved some heavy elements' by next to nothing, and Bi's in Bi₂Se₃ by over half.", "The remaining notes are on the crystal's structure and ground state.", "r²SCAN puts grey tin, the reference for Sn, about 0.1 eV per atom too far below white tin, the metal (against the real difference in Mehl et al., arXiv:2010.07168). So a metal's formation energy can be about 0.1 eV too high for each Sn atom, as our fit to measured intermetallics also finds, with a wide scatter. That changes its energy above the hull only where elemental Sn is a competing phase."], "caution": "Some of these results are doubtful; see the notes after them.", "structure": {"cell": {"a": 3.007, "b": 3.738, "c": 11.344, "beta": 97.42}, "sites": [["Ga", "2e", 0.2828, 0.25, 0.0702], ["Al", "2e", 0.1579, 0.25, 0.8111], ["Sn", "2e", -0.0539, 0.25, 0.3903]], "relaxed_in": "r²SCAN", "starting_structure": "a calculated one from the Alexandria database"}, "values": {"sites": {"Ga": {"Vzz_1e21_V_per_m2": 2.64, "asymmetry": 0.45, "isotope": "69Ga", "quadrupole_coupling_size_MHz": 10.9, "highest_NQR_line_MHz": 5.64}, "Al": {"Vzz_1e21_V_per_m2": -0.23, "asymmetry": 0.06, "Vzz_axis": "towards a neighbouring Ga", "isotope": "27Al", "quadrupole_coupling_size_MHz": 0.818, "highest_NQR_line_MHz": 0.245}, "Sn": {"Vzz_1e21_V_per_m2": 7.11, "asymmetry": 0.21}}}, "ground_state": {"method": "r²SCAN", "program": "dft", "energy_above_hull_meV_per_atom": 157, "magnetic_order": "none"}, "notes_on_the_results": {"notes": ["At Al, a coarser mesh of k-points changes the gradient by 8%.", "By Löwdin's projections, Al's p orbital along the axis of Vzz holds 0.67 electrons, and the two across it 0.63 each on average. These counts move charge from anions to cations, so they compare only between sites with like neighbours, and to about 0.03 electron. In our tests an imbalance of under 0.2 electron followed the gradient poorly.", "At Ga and Sn, a coarser mesh of k-points may change the gradient by up to a quarter, or by 0.04 × 10²¹ V/m² where it is small.", "The remaining notes are on the crystal's structure and ground state.", "The crystal's relaxation moved far from the starting structure."]}, "run_times": {"this_property": ["r²SCAN single point with electric field gradients, 2 runs (6 atoms): 20 s (3,360 k-points) and 24 s (1,584 k-points) on 16 vCPUs (Intel Xeon).", "r²SCAN single point (6 atoms, 728 k-points): 13 s on 4 vCPUs (AMD EPYC).", "Together these used 13 vCPU-minutes."]}}